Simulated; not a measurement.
{"property": "how strain changes a hop's barrier", "host": "wurtzite AlN", "formula": "AlN", "defect": "S on a site of N paired with a vacancy of N", "symbol": "S_N–v_N", "method": "Plane-wave PAW DFT, in a supercell of 160 sites with one k-point away from Γ, Gaussian smearing of 0.01 eV and no symmetry, at 0 K and without vibrations, dispersion or spin–orbit coupling. The starts are the lowest form and the highest saddle of the lowest path for long-range travel that a search with elastic bands had found in r²SCAN, without strain and with an older build. That path keeps the vacancy within 4.4 Å of the guest. r²SCAN relaxed the atoms to 0.005 eV/Å without strain, and to 0.01 at each strain of the series. The saddle, to twice those forces, came from a minimum-mode search that tested its curvature and order once but not its ends, and was mostly followed by relaxations across that mode and our own Newton steps along it. HSE06, PBEsol and DD-r²SCAN each moved the atoms again, without strain. Each method has its own lattice and elastic constants, and its cutoff's middle is 570 eV in r²SCAN, 510 eV in HSE06, 510 eV in PBEsol and 570 eV in DD-r²SCAN. DD-r²SCAN is a dielectric-dependent global hybrid on r²SCAN, whose 23.6% of exact exchange is the inverse of r²SCAN's optical permittivity. Each relaxed cell was searched for lower electronic states. A strained one starts from the unstrained structure and magnetic order, so another form may come lower under strain. Dipoles come from the stress less the perfect supercell's, averaged over the defect's own symmetry. Charged formation energies have Kumagai and Oba's correction, with r²SCAN's static permittivity and its slope in the strain. Their dipoles take the band edge's own slope, in place of the program's estimated offset. A barrier is a plain difference of energies.", "known_error": "This kind missed its check against measurements. The main methods missed five measured migration volumes, all small, by 93% of their mean size on average. Only one was in a host with a gap, germanium, where r²SCAN has the right sign but over twice the size. No saddle's anisotropy was checked. A migration volume can depend on the supercell's size, mostly in oxides and Ge. In r²SCAN a larger supercell changed 13 of 77 migration volumes by over 10% and 0.5 Å³, with a median of 19% among those. Ten of them were among the 32 in oxides, and two among the five in Ge.", "definitions": "Strain and stress are positive in tension. The conventional cell's a lies along x and its b in the plane of x and y, and tensors are listed as xx, yy, zz, yz, xz and xy. The elastic dipole is minus the formation energy's slope in the strain, with the atoms' chemical potentials fixed. The relaxation volume is that energy's slope in the pressure, where 1 Å³ is 6.24 meV/GPa. It's the crystal's change of volume at a fixed number of sites. An atom's listed neighbours are only its nearest, and may leave out bonds that are over about a tenth longer. So these volumes and the series leave out the new site that a vacancy's atom may take elsewhere, which its formation volume and enthalpy would include. A charged defect's values depend on where its electrons go, and have the Fermi level tied to the valence band's top unless they name the conduction band. Where a strain splits either edge, dipoles and slopes take its mean. The barrier is the saddle's energy over the lowest form's, which needn't lie beside it, and leaves out the defect's formation. The migration dipole is the saddle's less the mean over the lowest form's orientations, and a positive migration volume means that pressure raises the barrier. Under biaxial strain the crystal is a film on the named plane with a free face, and under uniaxial stress a bar along the named direction with free sides, both by linear elasticity. Slopes are for the printed orientation under each equivalent plane or direction. The series takes at each sign the one that lowers the energy most, as if the defect could turn, and does so for the form and the saddle separately, so it gives the easiest copy of this hop, which needn't be enough for long-range travel. The barrier's slopes hold only while a strain splits the lowest form's orientations by less than kT.", "notes": ["The guest and the vacancy have formal charges of one sign, so the pair may not stay together.", "Another form lay within 0.15 eV of the lowest, and could fall below it under strain.", "Another path's top lay within 0.15 eV of this saddle, and could come lower under strain.", "At the charge +2: In the search this pair lay above its separated parts at every Fermi level, so it isn't bound, and would last only while they can't move.", "This charge needn't be the stable one at a given Fermi level.", "Without strain, one such path runs only within one plane, or any equivalent one, and the search found none as low that spreads further.", "In r²SCAN the program doubted the state or energy of the saddle (replaced_spins).", "PBEsol has no value for the saddle, since its spin was shared out differently.", "In r²SCAN the search for lower electronic states lowered the saddle by 0.07 eV, and the values are for that lower state."], "host_crystal": {"space_group": "P6_3mc", "a_b_c_Å": {"r²SCAN": [3.107, 3.107, 4.979], "HSE06": [3.105, 3.105, 4.968], "PBEsol": [3.113, 3.113, 4.982], "DD-r²SCAN": [3.094, 3.094, 4.951]}, "volume_per_atom_Å3": {"r²SCAN": 10.41, "HSE06": 10.37, "PBEsol": 10.45, "DD-r²SCAN": 10.26}, "bulk_modulus_GPa": {"r²SCAN": 210, "HSE06": 212, "PBEsol": 200, "DD-r²SCAN": 220}, "elastic_constants_in_r²SCAN_GPa": {"C11": 407, "C12": 137, "C13": 105, "C33": 383, "C44": 123, "C66": 135}, "band_gap_eV": {"r²SCAN": 4.91, "HSE06": 5.62, "PBEsol": 4.11, "DD-r²SCAN": 6.79}, "gap_under_pressure_meV_per_GPa": {"r²SCAN": 42.1, "HSE06": 43.7, "PBEsol": 41.2, "DD-r²SCAN": 43.8}}, "lowest_form": {"charge": 2, "net_spin_μB": 0, "structure_in_r²SCAN": {"point_group_within_0.1_Å": "m", "in_words": "One S has 4 Al at 2.20 to 2.27 Å, and lies on a site of N, which in the perfect crystal has 4 neighbours at a mean 1.89 Å. A site of N, which in the perfect crystal has 4 neighbours at a mean 1.89 Å, is empty, with 1 Al at 1.78 Å and 3 Al at 1.96 to 2.05 Å from its middle. The host's other largest moves are Al by 0.50 Å.", "nearest_atoms_Å": ["S -0.76 0.44 1.18", "Al -0.78 0.45 -1.09", "Al 2.38 0.49 -0.58", "Al 0.77 -2.32 -0.59", "Al 0.79 -0.46 -3.23", "Al 1.00 -0.58 2.00", "Al -2.57 -0.58 1.99", "Al -0.79 2.52 1.99"]}, "Bader_charges_and_volumes_in_r²SCAN": "S -1.75 e and 23.4 Å³; the perfect host's Al +2.50 e and 3.7 Å³; the perfect host's N -2.50 e and 17.1 Å³", "elastic_dipole_eV": {"r²SCAN": [9.9, 10.2, 24.7, -0.5, 0.9, 0.3], "HSE06": [9.4, 9.8, 24.2, -0.5, 0.8, 0.3], "PBEsol": [8.7, 8.9, 23.8, -0.4, 0.7, 0.2], "DD-r²SCAN": [10.1, 10.4, 24.8, -0.5, 0.9, 0.3]}, "relaxation_volume_Å3": {"r²SCAN": 11.9, "HSE06": 11.4, "PBEsol": 11.6, "DD-r²SCAN": 11.5}, "relaxation_volume_with_the_Fermi_level_at_the_conduction_band_Å3": {"r²SCAN": 25.4, "HSE06": 25.4, "PBEsol": 24.8, "DD-r²SCAN": 25.5}}, "saddle": {"charge": 2, "net_spin_μB": 0, "structure_in_r²SCAN": {"point_group_within_0.1_Å": "1", "in_words": "One S has 4 Al at 2.20 to 2.26 Å, and lies on a site of N, which in the perfect crystal has 4 neighbours at a mean 1.89 Å. One N lies between the sites, with 1 Al at 1.77 Å and 1 Al at 2.11 Å. A site of N, which in the perfect crystal has 4 neighbours at a mean 1.89 Å, is empty, with 4 Al at 1.91 to 2.02 Å from its middle. A site of N, which in the perfect crystal has 4 neighbours at a mean 1.89 Å, is empty, with 1 Al at 1.70 Å and 3 Al at 1.94 to 2.08 Å from its middle. The host's other largest moves are Al by 0.41 Å, Al by 0.37 Å and Al by 0.32 Å. The largest moments, in μB, are 0.20 on Al, -0.19 on Al and -0.10 on Al.", "nearest_atoms_Å": ["S 1.16 -1.24 -1.84", "N -0.38 0.15 0.46", "Al 1.02 0.80 -0.98", "Al -0.45 1.63 1.43", "Al -1.82 -1.28 1.27", "Al -1.80 0.52 -1.23", "Al 1.01 -1.31 1.23", "Al -3.61 1.50 1.31", "Al 2.83 1.51 1.30", "Al 2.94 -2.29 -1.11", "Al -0.61 -2.35 -1.12", "Al 1.16 -1.24 -4.11"]}, "Bader_charges_and_volumes_in_r²SCAN": "S -1.74 e and 22.8 Å³; N -2.65 e and 19.0 Å³", "elastic_dipole_eV": {"r²SCAN": [4.5, 22.1, 27.9, 2.8, -1.0, -0.4], "HSE06": [4.1, 21.5, 27.6, 2.7, -0.9, -0.1], "DD-r²SCAN": [4.3, 22.7, 28.2, 2.9, -1.4, -0.7]}, "relaxation_volume_Å3": {"r²SCAN": 14.4, "HSE06": 13.9, "DD-r²SCAN": 13.8}, "relaxation_volume_with_the_Fermi_level_at_the_conduction_band_Å3": {"r²SCAN": 27.9, "HSE06": 27.9, "DD-r²SCAN": 27.9}}, "hop": {"largest_moves_between_its_ends": "N by (-3.1, 0.0, 0.0) Å", "barrier_eV": {"r²SCAN": 4.68, "HSE06": 4.76, "DD-r²SCAN": 4.91}, "migration_dipole_eV": {"r²SCAN": [-5.6, 12.1, 3.2, 2.8, -1.0, -0.4], "HSE06": [-5.5, 11.9, 3.4, 2.7, -0.9, -0.1], "DD-r²SCAN": [-6.0, 12.4, 3.4, 2.9, -1.4, -0.7]}, "migration_volume_Å3": {"r²SCAN": 2.5, "HSE06": 2.5, "DD-r²SCAN": 2.4}, "slopes_of_the_barrier": {"meV_per_%_of_biaxial_strain": {"(0 0 1)": {"r²SCAN": -47, "HSE06": -44, "DD-r²SCAN": -46}}, "meV_per_%_of_strain_under_uniaxial_stress": {"[1 0 0]": {"r²SCAN": 97, "HSE06": 97, "DD-r²SCAN": 102}, "[1 1 0]": {"r²SCAN": -69, "HSE06": -70, "DD-r²SCAN": -67}, "[0 1 0]": {"r²SCAN": -78, "HSE06": -73, "DD-r²SCAN": -84}}}, "classical_rates_with_an_assumed_prefactor_of_1e13_per_s": {"at_400_°C": {"log10_of_hops_per_s": {"r²SCAN": -22.0, "HSE06": -22.7, "DD-r²SCAN": -23.8}, "factor_at_1_GPa_of_pressure": {"r²SCAN": 0.77, "HSE06": 0.77, "DD-r²SCAN": 0.77}, "range_of_the_methods_in_decades": 1.8}, "at_1000_°C": {"log10_of_hops_per_s": {"r²SCAN": -5.5, "HSE06": -5.9, "DD-r²SCAN": -6.4}, "factor_at_1_GPa_of_pressure": {"r²SCAN": 0.87, "HSE06": 0.87, "DD-r²SCAN": 0.87}, "range_of_the_methods_in_decades": 0.9}}}, "agreement_of_the_methods": "Each of the defect's volumes and slopes has 3 to 4 methods. Of the 9 that aren't close to zero, they agree on every sign, and their range is a median 4% of the largest size.", "series_in_r²SCAN": {"hydrostatic_pressure": {"volume_change_%": [-1.5, 0.0, 1.5], "pressure_GPa": [3.24, 0.0, -3.05], "lowest_form": {"mean_distance_from_S_to_its_4_nearest_Al_Å": [2.222, 2.232, 2.241], "mean_distance_from_an_empty_site_of_N_to_its_neighbours_Å": [1.919, 1.939, 1.958]}, "saddle": {"mean_distance_from_S_to_its_4_nearest_Al_Å": [2.215, 2.224, 2.233], "mean_distance_from_an_empty_site_of_N_to_its_neighbours_less_any_that_has_left_its_site_Å": [1.933, 1.949, 1.964]}, "barrier_eV": [4.728, 4.679, 4.63]}, "biaxial_strain_on_(0 0 1)": {"strain_%": [-2.0, -1.0, 0.0, 1.0, 2.0], "stress_GPa": [-10.58, -5.08, 0.0, 4.68, 8.97], "volume_change_per_unit_strain": 1.45, "lowest_form": {"mean_distance_from_S_to_its_4_nearest_Al_Å": [2.208, 2.22, 2.232, 2.244, 2.257], "mean_distance_from_an_empty_site_of_N_to_its_neighbours_Å": [1.899, 1.918, 1.939, 1.959, 1.98]}, "saddle": {"mean_distance_from_S_to_its_4_nearest_Al_Å": [2.202, 2.212, 2.224, 2.236, 2.248], "mean_distance_from_an_empty_site_of_N_to_its_neighbours_less_any_that_has_left_its_site_Å": [1.918, 1.933, 1.949, 1.964, 1.979]}, "barrier_eV": [4.769, 4.725, 4.679, 4.632, 4.585]}, "uniaxial_stress_along_[1 0 0]_unless_another_is_named": {"strain_%": [-1.0, 0.0, 1.0], "stress_GPa": [-3.56, 0.0, 3.39], "volume_change_per_unit_strain": 0.52, "lowest_form": {"direction": ["[1 0 0]", null, "[1 1 0]"], "mean_distance_from_S_to_its_4_nearest_Al_Å": [2.227, 2.232, 2.236], "mean_distance_from_an_empty_site_of_N_to_its_neighbours_Å": [1.932, 1.939, 1.947]}, "saddle": {"direction": ["[1 0 0]", null, "[0 1 0]"], "mean_distance_from_S_to_its_4_nearest_Al_Å": [2.22, 2.224, 2.228], "mean_distance_from_an_empty_site_of_N_to_its_neighbours_less_any_that_has_left_its_site_Å": [1.944, 1.949, 1.955]}, "barrier_eV": [4.585, 4.679, 4.598]}}, "run_times": ["r²SCAN relaxation and search for lower states of the perfect supercell, in the DFT code (160 atoms): 79 s on 8 vCPUs (AMD EPYC).", "r²SCAN relaxation and search for lower states, in the DFT code (159 atoms): 142 s on 8 vCPUs (Intel Xeon).", "r²SCAN relaxations and searches for lower states under strain of the perfect supercell, in the DFT code, 5 runs (160 atoms): 119 to 241 s each on 8 vCPUs (AMD EPYC).", "r²SCAN relaxations and searches for lower states under strain, in the DFT code (159 atoms): 875 s on 8 vCPUs (Intel Xeon).", "r²SCAN saddle search and search for lower states, in the DFT code (159 atoms): 6,458 s on 8 vCPUs (Intel Xeon).", "r²SCAN saddle searches and searches for lower states under strain, in the DFT code (159 atoms): 1,522 s on 8 vCPUs (AMD EPYC).", "HSE06 relaxation and search for lower states of the perfect supercell, in the DFT code (160 atoms): 27 s on one H200.", "HSE06 relaxation and search for lower states, in the DFT code (159 atoms): 1,426 s on 8 vCPUs (Intel Xeon).", "HSE06 saddle search and search for lower states, in the DFT code (159 atoms): 6,137 s on 8 vCPUs (Intel Xeon).", "PBEsol relaxation and search for lower states of the perfect supercell, in the DFT code (160 atoms): 36 s on 8 vCPUs (AMD EPYC).", "PBEsol relaxation and search for lower states, in the DFT code (159 atoms): 117 s on 8 vCPUs (Intel Xeon).", "PBEsol saddle search and search for lower states, in the DFT code (159 atoms): 1,464 s on 8 vCPUs (Intel Xeon).", "DD-r²SCAN relaxation and search for lower states of the perfect supercell, in the DFT code (160 atoms): 27 s on one H200.", "DD-r²SCAN relaxation and search for lower states, in the DFT code (159 atoms): 972 s on 8 vCPUs (AMD EPYC).", "DD-r²SCAN saddle search and search for lower states, in the DFT code (159 atoms): 2,388 s on 8 vCPUs (AMD EPYC)."]}